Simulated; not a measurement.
{"formula": "MgTiF5", "space_group": "C2/c", "property": "orbital make-up of the electronic states", "method": {"name": "r²SCAN+U (U = 1.4 eV on Ti), with Löwdin's projections of the states", "program": "our DFT code", "known_error": "In our tests on eleven compounds of Cr to Ni, VASP's U, which acts on other orbitals than our DFT code's, gave the d states 1 to 9 points more of the valence edge, in one made the lowest empty state another band's, and moved the d states' centre up by up to 0.4 eV and the anion's p down by up to 0.6 in the five where those were compared, while another choice of orbitals often changes a share by 10 to 60% of itself."}, "notes": ["Our DFT code projects the states on free atoms' orbitals, made orthogonal by Löwdin's method, and our own script averages over energy, so counts and shares are approximate.", "A shell's centre is the mean energy of the middle 80% of its filled states, over all its element's atoms, and its marks are the means around their 10% and 90% points. Its count includes its share of the bonds, so a formally empty shell has one too.", "What a shell has below the lowest energy that is counted, as in the 2s bands of N, O and F, is left out, so its count can be short.", "Energies are from the valence-band top, and states are counted down to −12 eV. A shell may have gaps between its marks, so its centre is a mean and needn't be a level. Weight in a distant band can pull a mark far out, and the centre too.", "The U lowers the filled states of the shell that it acts on and raises the empty ones, so these figures depend on its size.", "The shares of the highest filled and the lowest empty state are means over any states that are degenerate with them. Those within 0.3 eV can differ, since a flatter band nearby can outweigh that state.", "The rest of the states lies in shells that aren't named, such as most elements' outer s, or in no orbital, as between the atoms. Most metals' empty p shells aren't projected on, so their neighbours' counts and shares take in part of that weight.", "The remaining notes are on the crystal's structure and ground state.", "In our tests on five chlorides and bromides, the gap in r²SCAN with a U was up to 1.5 eV too narrow. We have tested no fluoride, whose gap may be several eV too narrow.", "r²SCAN+U can choose the wrong magnetic order, or give one to a crystal that really has none.", "A U can give moments to a compound with one d electron that really has none, as it does the metal SrVO₃, and VO₂, whose ions really pair."], "caution": "The crystal's structure or ground state is in some doubt; see the notes after the results.", "values": {"filled_shells": {"Ti 3d": {"electrons_per_atom": 1.9, "centre_eV": -3.44, "lower_mark_eV": -7.3, "upper_mark_eV": 0.0}, "F 2p": {"electrons_per_atom": 5.7, "centre_eV": -5.53, "lower_mark_eV": -7.1, "upper_mark_eV": -4.3}}, "shares_within_0.3_eV_of_the_valence_band_top_percent": {"Ti 3d": 87, "F 2p": 11, "the rest": 2}, "shares_within_0.3_eV_of_the_conduction_band_bottom_percent": {"Ti 3d": 88, "F 2p": 9, "the rest": 2}, "shares_of_the_highest_filled_state_percent": {"Ti 3d": 86, "F 2p": 11, "the rest": 3}, "shares_of_the_lowest_empty_state_percent": {"Ti 3d": 89, "F 2p": 9, "the rest": 2}}, "structure": {"cell": {"a": 8.509, "b": 6.25, "c": 7.399, "beta": 115.95}, "sites": [["Mg", "4e", 0, 0.4729, 0.25], ["Ti", "4a", 0, 0, 0], ["F", "4e", 0, 0.1369, 0.25], ["F", "8f", 0.0202, 0.3094, 0.9509], ["F", "8f", 0.2466, 0.0364, 0.6354]], "relaxed_in": "r²SCAN+U (U = 1.4 eV on Ti)", "starting_structure": "a calculated one from the Alexandria database"}, "ground_state": {"method": "r²SCAN+U", "program": "our DFT code", "energy_above_hull_meV_per_atom": 41, "magnetic_order": "antiferromagnetic", "kind_of_order_is_decided_in_this_method": false}, "notes_on_the_results": {"notes": ["The remaining notes are on the crystal's structure and ground state.", "The magnetic order is undecided, since the lowest states are too close to rank with confidence.", "The gap depends on the order: in r²SCAN+U and on the same k-points, another state, with a net moment of 1.0 μB per formula unit, has a gap that is 0.20 eV narrower.", "The electrons with a U may settle in several states, and this is the lowest that a search found in this cell."]}, "run_times": {"this_property": ["Our DFT code, r²SCAN+U single point with density of states (14 atoms, 100 k-points, 1,296-point k-mesh for the density of states, spin-polarised): 77 s on 16 vCPUs (AMD EPYC)."]}}